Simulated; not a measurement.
{"formula": "V2CAs", "space_group": "P6_3/mmc", "property": "electric field gradients and quadrupole couplings", "method": {"name": "r²SCAN", "program": "dft", "known_error": "In our tests on 74 crystals, 83 quadrupole couplings of various elements lay typically 10% from the measured ones, and within 25% four times in five, though small ones can be far off."}, "notes": ["The gradients are for atoms at rest. Vzz is the tensor's principal value of largest size. A coupling is the size of eQVzz/h, for the isotope's tabulated quadrupole moment Q (Stone, IAEA, INDC(NDS)-0833, 2021)."], "caution": "Some of these results are doubtful; see the notes after them.", "values": {"sites": {"V": {"Vzz_1e21_V_per_m2": 1.37, "asymmetry": 0.0, "isotope": "51V", "quadrupole_coupling_size_MHz": 1.72, "highest_NQR_line_MHz": 0.369}, "C": {"Vzz_1e21_V_per_m2": 0.31, "asymmetry": 0.0}, "As": {"Vzz_1e21_V_per_m2": -9.68, "asymmetry": 0.0, "Vzz_axis": "along c", "isotope": "75As", "quadrupole_coupling_size_MHz": 72.8, "highest_NQR_line_MHz": 36.4}}}, "structure": {"cell": {"a": 3.11, "c": 11.244}, "sites": [["V", "4f", "1/3", "2/3", 0.5915], ["C", "2a", 0, 0, 0], ["As", "2c", "1/3", "2/3", 0.25]], "relaxed_in": "r²SCAN", "starting_structure": "a calculated one from the Materials Project"}, "ground_state": {"method": "r²SCAN", "program": "dft", "energy_above_hull_meV_per_atom": 12, "magnetic_order": "none"}, "notes_on_the_results": {"notes": ["By Löwdin's projections, As's p orbital along the axis of Vzz holds 1.34 electrons, and the two across it 1.19 each on average. These counts move charge from anions to cations, so they compare only between sites with like neighbours, and to about 0.03 electron. So small an imbalance says little about the gradient.", "At V and C, a coarser mesh of k-points may change the gradient by up to a quarter, or by 0.04 × 10²¹ V/m² where it is small."]}, "run_times": {"this_property": ["r²SCAN single point with electric field gradients (8 atoms, 5,408 k-points): 10 s on 16 vCPUs (Intel Xeon).", "r²SCAN single point with electric field gradients (8 atoms, 2,400 k-points): 13 s on 4 vCPUs (AMD EPYC).", "r²SCAN single point (8 atoms, 1,280 k-points): 9 s on 4 vCPUs (AMD EPYC).", "Together these used 4.1 vCPU-minutes."]}}